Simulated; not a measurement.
{"formula": "Cr5B3", "space_group": "I4/mcm", "property": "surface energy and work function", "of": {"face": "(0 0 1)", "termination": "half a plane of B, with 2 Cr at 1.03 Å beneath it as cut"}, "method": {"name": "r²SCAN on a slab", "program": "dft", "known_error": "In our r²SCAN tests, work functions were 0.2 eV too low on average and up to 0.7 (37 faces of 16 crystals), and five elements' mean surface energies within 21% of measurement; compounds' are untested."}, "notes": ["The slab has no spin, so any moment that Cr would take up at the face is left out.", "The surface stress is rough: in our test on one face of a metal, it went from 0.8 to 1.9 N/m with the mesh and the thickness.", "The cut leaves half of one plane on each side, and a face that ends in a whole plane can have very different values.", "The cut breaks 41.0 Cr–Cr (2.38 to 2.77 Å) and 34.2 Cr–B (2.25 to 2.47 Å) bonds per nm², for the two new faces together.", "The slab is bare and stoichiometric. A learned potential (PET-OMat) chose its cut and starting positions, from which r²SCAN relaxed it. A reconstruction may have been missed, and no other thickness was tried.", "The remaining notes are on the crystal's structure and ground state.", "r²SCAN puts the magnetic metals Cr, Fe and Co too low in energy beside many of their compounds, so one that has been made can seem unstable, most of all where that element is among its competing phases."], "values": {"surface_energy_J_per_m2": 3.61, "work_function_eV": 4.75, "tensile_surface_stress_averaged_over_directions_N_per_m": 0.3, "outer_atoms_move_out_from_slab_middle_A": {"B": -0.34}}, "measured": ["Measured on Cr5B3 (I4/mcm): work function 2.74 eV (298 K).", "Measured on Cr5B3 (I4/mcm): work function 2.72 eV (extrapolated to 0 K from linear high-temperature dependence)."], "structure": {"cell": {"a": 5.41, "c": 9.862}, "sites": [["Cr", "4c", 0, 0, 0], ["Cr", "16l", 0.1714, 0.6714, 0.1459], ["B", "4a", 0, 0, 0.25], ["B", "8h", 0.382, 0.882, 0]], "relaxed_in": "r²SCAN", "starting_structure": "a calculated one from the Materials Project", "slab": {"atoms": 96, "thickness_A": 14.8, "surface_cell": {"a": 7.65, "b": 7.65, "gamma": 90.0}}}, "ground_state": {"method": "r²SCAN", "program": "dft", "energy_above_hull_meV_per_atom": 39, "magnetic_order": "none"}, "notes_on_the_results": {"notes": ["Another cut of this face gives 3.64 J/m², as the mean of its two sides."]}, "run_times": {"this_property": ["The learned potential PET-OMat, first guess at the structure, which DFT may not use (16 atoms): 8 s on 4 vCPUs (Intel Xeon).", "The learned potential PET-OMat, screening and relaxations of candidate slabs, 4 runs (at most 112 atoms): from 46 s (1 face) to 1.9 min (13 faces) on 16 vCPUs, summing to 4.7 min.", "r²SCAN relaxation in a fixed cell, 6 runs (cell with vacuum): from 2.0 min (48 atoms, 49 k-points, 5 steps) to 32 min (96 atoms, 28 k-points, 7 steps) on 16 vCPUs (AMD EPYC), summing to 78 min.", "r²SCAN single point, 12 runs: from 19 s (16 atoms, 1,377 k-points) to 13 min (96 atoms, 45 k-points, cell with vacuum) on 16 vCPUs, summing to 43 min.", "Together these used 34 vCPU-hours.", "These runs were for 6 cuts of its faces together."]}}